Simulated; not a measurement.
{"formula": "Mg2SnO4", "space_group": "Imma", "property": "point defect", "of": {"defect": "Li on Mg's site", "site": ["Mg", "4e", 0, 0.25, 0.6371]}, "method": {"name": "DD-RSH-CAM supercell at one k-point, with the atoms held where r²SCAN left them after a search in PBEsol, and corrected for its size", "program": "VASP 6.6.1, with our DFT code for the band gap and the permittivities, and pydefect 0.10.1 for the correction", "known_error": "Four deep acceptors' levels were 0.4 to 1.2 eV deeper than measured."}, "notes": ["VASP then ran DD-RSH-CAM on four of the defect's structures and on the perfect cell, with the atoms held. Those are the states that were stable in r²SCAN or might become so, and the hybrid hasn't tested any other charge. The valence-band top is the perfect cell's highest level, moved by r²SCAN's step from its k-point to the true top, and the gap of 6.2 eV is DD-RSH-CAM's by our DFT code. These values leave out spin–orbit coupling, which hardly changes the ground state's gap. DD-RSH-CAM's share of exact exchange falls from 100% at short range to 31% at long range, which is the inverse of the crystal's electronic permittivity, and is half way between at 0.3 Å.", "This Li has no valence electron left to give once the defect's charge is −1, so at +1 the further holes are on the host's atoms. Only the nearest neighbours are listed, so longer bonds may be left out.", "The remaining notes are on the crystal's structure and ground state.", "The gap in r²SCAN is typically 20 to 30% too narrow, by our tests."], "caution": "Some of these results are doubtful; see the notes after them.", "structure": {"cell": {"a": 6.046, "b": 6.216, "c": 8.596}, "sites": [["Mg", "4c", 0.25, 0.25, 0.25], ["Mg", "4e", 0, 0.25, 0.6371], ["Sn", "4a", 0, 0, 0], ["O", "8h", 0, 0.0181, 0.2357], ["O", "8i", 0.2334, 0.25, 0.0037]], "relaxed_in": "r²SCAN", "starting_structure": "a calculated one from the Materials Project"}, "values": {"host_band_gap_eV": 6.22, "stable_charges": [1, 0, -1], "further_charges_may_be_stable": true, "transition_levels": [{"charges": "+1/0", "above_valence_band_eV": 1.13, "below_conduction_band_eV": 5.08}, {"charges": "0/-1", "above_valence_band_eV": 2.41, "below_conduction_band_eV": 3.8}]}, "ground_state": {"method": "r²SCAN", "program": "our DFT code", "energy_above_hull_meV_per_atom": 10, "magnetic_order": "none"}, "notes_on_the_results": {"notes": ["Charges from +3 to −1 were calculated, in a supercell of 84 atoms whose images lie 10.5 Å apart. There, at one mean-value k-point, away from Γ, VASP relaxed 16 defect structures with PBEsol, and then, with r²SCAN, the best at each charge that the defect held. A relaxation stops, often at its first step in the second functional, once it is predicted to gain under 4 meV more in the first or 8 meV in the second, and that gain is counted. One that runs out of steps may have up to 50 meV left. The size correction (after Kumagai and Oba) uses a static permittivity of 7.5 to 8.8 by axis. Of two sites it is on the one that is lowest at a charge of −1, by 0.23 eV in PBEsol. Its other charges were started only there, and on another site its levels may differ.", "As the Fermi level rises through the gap, the defect's charge goes from +1 to 0, then −1. (+1/0) lies 1.13 eV above the valence-band top and 5.08 eV below the conduction-band bottom. (0/−1) lies 2.41 eV above the valence-band top and 3.80 eV below the conduction-band bottom.", "Counting from the valence-band top, the study from r²SCAN's energies, in HSE06's gap of 4.5 eV, has (0/−1) at 1.64 eV. That puts (0/−1) 2.84 eV below HSE06's conduction-band bottom. That study's energy at a charge of 0 isn't plain r²SCAN's, whose self-interaction tends to spread a carrier. The trapped hole's energy is taken from its orbital, as calculated in the same structure without that carrier.", "At a charge of −1, it has 4 O at 2.03 to 2.08 Å, where Mg had 4 O at 2.00 Å. At a charge of 0, with one unpaired electron and 87% of the atoms' spin on one O, it has 4 O at 1.98 to 2.11 Å, where Mg had 4 O at 2.00 Å. At a charge of +1, it has 4 O at 1.92 to 2.11 Å, where Mg had 4 O at 2.00 Å, and lies 0.3 Å off the site, and one O atom has moved 0.9 Å off its site, and two O have formed a bond of 1.56 Å.", "At a charge of +1, DD-RSH-CAM leaves a force of 1.1 eV/Å, net of any in the perfect cell, on an atom, so that state might gain up to some tenths of an eV by relaxing. With self-interaction taken out, the study in r²SCAN traps a hole 1.64 eV from the valence-band top, at a charge of 0. Methods can differ by half an eV or more on such a carrier, even on one structure.", "No starting structure put a second hole into the first one's distortion, so a state with two may lie lower than any here, which would deepen its level or add one.", "In the study in r²SCAN, the last hole at a charge of +1 is bound hardly more deeply, if at all, than one that traps itself in the perfect crystal, which gains 0.81 eV with its self-interaction avoided. So it may belong or pass to the host, and that charge may not be stable. In our tests on nine oxides of Zn, Cd or main-group metals, DD-RSH-CAM's gap was always wider than the measured one, by 0.7 eV on average. So this gap may be too wide, and levels may lie nearer one edge or both than is given.", "The remaining notes are on the crystal's structure and ground state.", "The crystal lies 10 meV per atom above another structure of this formula, one from Alexandria in space group P4_122."]}, "run_times": {"this_property": ["Our DFT code, r²SCAN DFPT permittivity and Born charges with their ground state (14 atoms, 4×4×4 k-mesh, further k-points of its own for the field's response): 10 s on 16 vCPUs (AMD EPYC).", "Our DFT code, RPA@r²SCAN dielectric matrix at one q-point with its ground state (14 atoms, 4 k-points, 674 empty bands, 150 eV screening cutoff): 13 s on 16 vCPUs (Intel Xeon).", "Our DFT code, DD-RSH-CAM single point (14 atoms, 3×3×3 k-mesh): 22 s on 16 vCPUs (AMD EPYC).", "Our DFT code, DD-RSH-CAM's screened stand-in single point with band energies (14 atoms, 3×3×3 k-mesh, bands at 1 k-point): 21 s on 16 vCPUs (Intel Xeon).", "Our DFT code, r²SCAN single point (14 atoms, 4×4×4 k-mesh): 9 s on 4 vCPUs (AMD EPYC).", "Our DFT code, HSE06 single point with band energies (14 atoms, 3×3×3 k-mesh, bands at 1 k-point): 14 s on 16 vCPUs (AMD EPYC).", "Our DFT code, r²SCAN single point with band energies (14 atoms, 5×5×5 k-mesh, bands at 4 k-points): 11 s on 4 vCPUs (AMD EPYC).", "Our DFT code, r²SCAN DFPT Γ-point phonons, permittivity and Born charges with their ground state (14 atoms, 4×4×4 k-mesh, further k-points of its own for the field's response): 23 s on 16 vCPUs (AMD EPYC).", "pydefect, finite-size charge corrections, 23 runs: 1 to 5 s each on 4 vCPUs (AMD EPYC), summing to 77 s.", "Its runs, timed or not, include those on the perfect crystal, and the semilocal search for the defect's structures."]}}